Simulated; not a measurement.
{"formula": "KCuHfSe2S", "space_group": "Cmcm", "property": "band gap", "method": {"name": "HSE06, without phonons or spin–orbit coupling, but for the values that name the coupling", "program": "dft", "known_error": "In our tests on nine compounds of Cu with an early transition metal, HSE06 was usually too wide, by 0.3 eV on average, and in two such oxides of Ag it was within 0.25."}, "notes": ["The change that spin–orbit coupling makes to the gap is from HSE06 made self-consistent with it.", "Coordinates of k are in the reciprocal axes of the conventional cell."], "structure": {"cell": {"a": 3.83, "b": 14.462, "c": 9.894}, "sites": [["K", "4c", 0, 0.2625, 0.25], ["Cu", "4c", 0, 0.5337, 0.25], ["Hf", "4a", 0, 0, 0], ["Se", "8f", 0, 0.3735, 0.5486], ["S", "4c", 0, 0.9434, 0.25]], "relaxed_in": "r²SCAN", "starting_structure": "a calculated one from the Open Quantum Materials Database"}, "values": {"band_gap_eV": 1.33, "gap_type": "indirect", "valence_top_at": "Γ", "conduction_bottom_at": "zone-boundary point k = (0, 1, 0)", "least_direct_gap_eV": 1.37, "least_direct_gap_at": "Γ", "band_gap_with_spin_orbit_eV": 1.3, "least_direct_gap_with_spin_orbit_eV": 1.35}, "ground_state": {"method": "r²SCAN", "program": "dft", "energy_above_hull_meV_per_atom": 0, "band_gap_eV": 0.76, "band_gap_with_spin_orbit_eV": 0.75, "magnetic_order": "none"}, "run_times": {"this_property": ["HSE06 single point with band energies (12 atoms, 81 k-points, bands at 5 k-points): 47 s on 16 vCPUs (Intel Xeon).", "HSE06 single point (12 atoms, 20 k-points): 16 s on 16 vCPUs (Intel Xeon).", "HSE06+SOC single point (12 atoms, 20 k-points): 85 s on 16 vCPUs (Intel Xeon).", "Together these used 39 vCPU-minutes."]}}